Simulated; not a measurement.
{"formula": "K3TlP2O7", "space_group": "C222_1", "property": "relaxed structure and formation energy", "method": {"name": "r²SCAN", "program": "our DFT code", "known_error": "On oxides and halides in our tests, it missed measured formation enthalpies by 0.07 eV per atom and volumes by 1% on average. Its competing phases and elements may have used any of our builds. Put on one zero, their energies agreed within 0.13 meV per atom in nine of ten, but about one magnetic run in fifty ended in another state."}, "notes": ["A learned potential took the relaxation's first steps, and DFT finished it. No distortion of lower symmetry was looked for, except any that an order of spins or orbitals brings, so the crystal may be unstable against one.", "The values with spin–orbit coupling rest on a further run, with no atom moved. All the others leave it out. In our tests on six compounds, our DFT code and VASP differed by 0.01 eV per atom on average in the coupling's effect on the formation energy.", "The hull is built from a list of measured and predicted phases of these elements, in the same method. Most of those were relaxed by a learned potential and then loosely by DFT, which in a few left the potential's cell as it was.", "Without spin–orbit coupling, which lowers free atoms of Tl, Pb, Bi and Po, the cohesive energy is too high.", "A label such as K1 counts that element's sites, in the structure's order.", "The formation energy is relative to bcc K, hcp Tl, black P (measured enthalpies usually start from red P or else from white P, which lies higher) and O₂ molecules.", "Our list of phases has no other structure of this formula, so none was compared.", "The gap in r²SCAN is typically 20 to 30% too narrow, by our tests.", "With spin–orbit coupling a gap in r²SCAN is usually too narrow, so it needn't be nearer the real one than the gap without."], "values": {"formation_energy_eV_per_atom": -2.281, "energy_above_hull_meV_per_atom": 13, "cohesive_energy_eV_per_atom": 4.69, "band_gap_eV": 4.63, "gap_is_direct": true, "least_direct_gap_eV": 4.63, "density_g_per_cm3": 3.75, "volume_Å3_per_atom": 16.9, "magnetic_order": "none", "formation_energy_with_spin_orbit_eV_per_atom": -2.268, "band_gap_with_spin_orbit_eV": 4.41, "least_direct_gap_with_spin_orbit_eV": 4.42, "dimensions_of_bonding": 3, "is_polar": false, "nearest_neighbours_Å": {"P–O": 1.52, "Tl–O": 2.57, "K–O": 2.63}, "neighbours": {"K1": "6 O (2 at 2.63, 2 at 2.72 and 2 at 2.75 Å) [KO₆ octahedron, angles 82 to 108°]", "K2": "8 O at 2.69 to 3.57 Å and 1 K at 3.57 Å [1 more O at 3.74 Å]", "Tl": "4 O (2 at 2.57 and 2 at 2.90 Å, the nearest two 74° apart) [TlO₄, with angles of 74, 83, 116 and 157°; 4 more O at 3.15 to 3.22 Å]", "P": "4 O (3 at 1.52 and 1 at 1.64 Å)", "O1": "2 P at 1.64 Å (138° apart) and 2 K at 3.57 Å", "O2": "1 P at 1.52 Å, 1 Tl at 2.57 Å and 2 K at 2.72 and 2.74 Å", "O3": "1 P at 1.52 Å and 4 K (3 at 2.69 to 2.89 and 1 at 3.28 Å)", "O4": "1 P at 1.52 Å, 4 K at 2.63 to 3.11 Å and 1 Tl at 2.90 Å"}, "shortest_distances_of_other_pairs_Å": {"K–P": 3.32, "K–Tl": 3.6}, "lowest_mixture_of_other_formulas": [{"formula": "K5P3O10", "space_group": "C2/c", "share_of_atoms": 0.462, "formation_energy_eV_per_atom": -2.455, "structure_is_by_analogy": true}, {"formula": "K4P2O7", "space_group": "C2", "share_of_atoms": 0.333, "formation_energy_eV_per_atom": -2.448, "structure_is_by_analogy": true}, {"formula": "Tl3PO4", "space_group": "P6_3", "share_of_atoms": 0.205, "formation_energy_eV_per_atom": -1.68, "structure_is_from": "the Materials Project"}], "energy_above_that_mixture_meV_per_atom": 13}, "structure": {"cell": {"a": 6.224, "b": 9.878, "c": 14.297}, "sites": [["K", "4a", 0.02, 0, 0], ["K", "8c", 0.0022, 0.3504, 0.0876], ["Tl", "4b", 0, 0.042, 0.25], ["P", "8c", 0.0239, 0.315, 0.8566], ["O", "4b", 0, 0.6253, 0.25], ["O", "8c", 0.0859, 0.1663, 0.8509], ["O", "8c", 0.191, 0.341, 0.5958], ["O", "8c", 0.2014, 0.4003, 0.9004]], "relaxed_in": "r²SCAN", "before_relaxation": {"source": "a guess, made by putting other elements into another crystal's structure, and relaxing or resizing it with learned potentials", "space_group": "C222_1", "cell": {"a": 6.252, "b": 9.917, "c": 14.272}, "sites": [["K", "4a", 0.0208, 0, 0], ["K", "8c", 0.0038, 0.3491, 0.0897], ["Tl", "4b", 0, 0.0378, 0.25], ["P", "8c", 0.0224, 0.3176, 0.857], ["O", "4b", 0, 0.622, 0.25], ["O", "8c", 0.0813, 0.1687, 0.8516], ["O", "8c", 0.1913, 0.3452, 0.5957], ["O", "8c", 0.2016, 0.401, 0.9008]]}}, "notes_on_the_results": {"notes": ["Through its 4 O, Tl shares corners with 4 P. Through its 4 O, P shares corners with 2 Tl and 1 P (P–O–P 138°). That count leaves out K.", "The relaxed crystal is itself among the listed phases, one built by analogy with a form of K₃LiP₂O₇.", "No moments survive from a start with parallel spins.", "The band gap is direct, at the zone-boundary point k = (0.5, 0.5, 0). The valence bands are as high at a point near k = (0.52, 0, 0), to within 0.01 eV. Here k is in the reciprocal axes of the conventional cell."]}, "run_times": {"relaxation_and_ground_state": ["The learned potential PET-MAD, first guess at the structure, which DFT may not use (26 atoms): 13 s on 4 vCPUs (AMD EPYC).", "Our DFT code, r²SCAN single point, 2 runs (26 atoms): 23 s (16 k-points) and 51 s (24 k-points, spin-polarised) on 4 vCPUs (Intel Xeon).", "Our DFT code, r²SCAN single point (26 atoms, 96 k-points): 30 s on 16 vCPUs (Intel Xeon).", "Our DFT code, r²SCAN relaxation (26 atoms, 24 k-points, 6 steps): 14 s on 16 vCPUs (AMD EPYC).", "Our DFT code, r²SCAN single point with band energies, 2 runs (26 atoms, 24 k-points): 20 s (bands at 30 k-points) and 38 s (bands at 68 k-points) on 16 vCPUs (Intel Xeon).", "Our DFT code, r²SCAN+SOC single point with band energies, 2 runs (26 atoms, 16 k-points): 46 s (bands at 11 k-points) and 68 s (with a search for the band edges over many further k-points) on 16 vCPUs (Intel Xeon).", "Together these used 63 vCPU-minutes."]}}